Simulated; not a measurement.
{"material": "amorphous HfO₂", "defect": "P in place of Hf", "method": "These results are calculated by density functional theory, in the hybrid HSE06 unless a key names another functional. The film is modelled by 6 periodic cells, with no surface, which were chosen from 12 for a low energy and a wide gap. First the learned potential PET-MAD-S 1.6 quenched them from the melt at about 70 K/ps, with springs to keep hot anions from pairing. r²SCAN then aged each by keeping whichever of over 100 local disturbances lowered it, and r²SCAN+rVV10 relaxed it to zero stress. Plain r²SCAN then relaxed its atoms once more. Each site is a random Hf atom of a cell. The film only relaxes about the defect, and isn't melted or annealed with it, so an impurity that was there during growth may be bonded otherwise. Our plane-wave PAW DFT code relaxed each charge at fixed volume and spin, first in r²SCAN (500 eV) from distorted starts and from the neighbouring charges' structures, and then in HSE06 (450 eV) from the best of those, at Γ. Spin–orbit coupling and zero-point motion are left out. Charged cells have Kumagai and Oba's correction, and vertical levels that of Gake et al., both in our own code, with the film's dielectric constants from perturbation theory in r²SCAN, at Γ in one to three of its cells.", "known_error": "In our tests, mostly on vacancies, H and main-group guests in oxides and nitrides, a site's thermodynamic level in HSE06 moved by 0.05 eV in VASP at the same structures (root mean square), by 0.2 in a cell four times as large, and by 0.2 with 60% more starts, which moved a mean of six sites by 0.1. Most hardly moved, and a few by 1 eV or more. Those starts moved HSE06's vertical levels by 0.4 eV, and formation energies in both HSE06 and r²SCAN by 0.2, apart from two sites in Si₃N₄. Where we compared them, HSE06's gaps of such cells lay from about 1.5 eV under measured ones (SiO₂ and AlN) to about 1 over (Nb₂O₅), so whether a level near an edge is in a real film's gap isn't settled.", "check_against_measurements": "In HSE06, eleven vertical levels in amorphous oxides were 0.9 eV from measured absorption, photoemission and detrapping energies (root mean square), which misses our bar of 0.6, though an absorption also has the attraction that these leave out. The error in a change was 1.2 eV, against 2.1 for predicting none. HSE06's thermodynamic levels in two silicate glasses failed against redox potentials in melts: under 80% of pairs were in order, and changes were worse than predicting none. A melt compensates each charge and these cells don't, and the errors follow the defect's charge, by about 1 eV for each unit.", "definitions": "A level is the Fermi level at which two relaxed charges are equal in energy, whatever barrier lies between them. A vertical level keeps the atoms of its first charge, and has no attraction between electron and hole. Each method's edges are its own highest filled and lowest empty levels of the same cell with nothing added. They can be tail states, and they and the film's own traps can lie on the miscoordinated atoms that a fast quench leaves. U is the level at which a charge gains an electron less that at which it loses one. It is given only at sites where every carrier is on or beside the defect, and the spin on the P changes in both steps with no bond between anions made or broken, so its mean needn't be the difference of the mean levels. A carrier counts as spread if under about half of it lies in a sphere of 15 atoms' volume. So small a cell can't hold a shallow, hydrogen-like state. A state with no unpaired electron is spin-restricted. Each method has its own state of each charge, which is the lowest that it found, except that one with a spread carrier has to be 0.7 eV lower to count, and one with a carrier trapped elsewhere 0.5 eV. Charges that weren't tried can be lower, as the film itself can trap further carriers. A bond is any contact within 0.45 Å of the covalent radii's sum that no third atom bridges at over 80°. Formation energies have the Fermi level at the method's own valence edge, and exchange atoms with black P and hcp Hf. They leave out what the glass itself gained, where undoing the defect shows a gain. If the P held all the change, its formal valence would be the charge plus 4. An atom's spin or share is that in its Voronoi cell.", "charges_tried": ["+1", "0", "−1"], "site": "1 of 6", "place_angstrom": [5.25, 2.62, 1.64], "bonds_of_the_Hf_that_was_there_in_r2scan": "O at 2.05, O at 2.06, O at 2.07, O at 2.10, O at 2.18, O at 2.19, O at 2.20 Å", "the_host_cells_atoms_by_number_of_bonds_in_r2scan": {"Hf": {"6": 14, "7": 14, "8": 8}, "O": {"2": 1, "3": 41, "4": 29, "5": 1}}, "structure_before_relaxing_made_from_the_r2scan_host": {"lattice_angstrom": [[10.566, 0.143, -0.157], [0.142, 10.863, -0.103], [-0.16, -0.101, 11.085]], "positions_angstrom": {"Hf1": [2.83, 9.88, 4.2], "Hf2": [1.1, 7.46, 5.82], "Hf3": [1.39, 3.92, 6.67], "Hf4": [3.85, 0.9, 6.82], "Hf5": [7.63, 8.93, 0.02], "Hf6": [0.51, 0.97, 2.54], "Hf7": [5.43, 5.91, 0.82], "Hf8": [6.88, 2.79, 9.57], "Hf9": [0.2, 3.37, 9.79], "Hf10": [7.76, 5.95, 9.0], "Hf11": [4.7, 8.28, 9.58], "Hf12": [6.27, 1.46, 5.02], "Hf13": [2.4, 4.17, 1.29], "Hf14": [4.3, 10.54, 1.34], "Hf15": [9.91, 8.02, 3.05], "Hf16": [9.15, 10.54, 5.29], "Hf17": [3.37, 2.3, 9.87], "Hf18": [4.66, 7.24, 6.59], "Hf19": [7.89, 0.35, 2.36], "Hf20": [9.37, 0.56, 10.02], "Hf21": [6.86, 10.21, 8.13], "Hf22": [10.09, 8.23, 8.78], "Hf23": [8.76, 3.55, 6.16], "Hf24": [6.33, 8.5, 3.11], "Hf25": [0.06, 4.59, 3.46], "Hf26": [2.98, 2.38, 4.25], "Hf27": [1.3, 10.69, 7.79], "Hf28": [8.43, 3.65, 1.19], "Hf29": [0.07, 6.25, 0.44], "Hf30": [7.87, 7.48, 5.91], "Hf31": [2.57, 5.91, 9.0], "Hf32": [5.49, 4.24, 6.86], "Hf33": [1.37, 9.25, 11.39], "Hf34": [6.95, 5.21, 3.91], "Hf35": [3.57, 5.76, 3.68], "O36": [3.37, 9.23, 10.92], "O37": [9.57, 8.49, 5.09], "O38": [4.22, 0.54, 4.81], "O39": [8.63, 4.25, 3.15], "O40": [2.27, 2.12, 6.36], "O41": [9.65, 5.28, 9.69], "O42": [1.65, 5.54, 2.61], "O43": [7.63, 1.1, 8.89], "O44": [7.4, 4.0, 7.93], "O45": [3.64, 5.94, 1.58], "O46": [0.39, 12.24, 8.94], "O47": [6.81, 3.52, 5.24], "O48": [5.11, 5.43, 5.17], "O49": [10.19, 3.73, 7.6], "O50": [8.99, 2.66, 10.37], "O51": [10.46, 3.65, 5.08], "O52": [4.62, 2.68, 5.79], "O53": [3.1, 7.26, 5.18], "O54": [4.35, 1.15, 11.2], "O55": [5.33, 8.9, 7.7], "O56": [0.48, 11.11, 0.58], "O57": [2.15, -0.59, 2.12], "O58": [1.9, 2.61, -0.04], "O59": [2.14, 3.74, 8.69], "O60": [1.23, 8.68, 4.12], "O61": [7.28, 10.46, 4.15], "O62": [7.04, 4.73, 10.56], "O63": [3.84, 1.41, 2.5], "O64": [6.16, 7.8, 1.01], "O65": [2.97, 0.69, 8.67], "O66": [1.38, 2.88, 2.81], "O67": [6.01, 9.84, 10.01], "O68": [10.43, 4.32, 0.96], "O69": [8.49, 10.78, 0.35], "O70": [8.93, 7.05, 7.67], "O71": [0.64, 8.7, 7.35], "O72": [0.51, 8.13, 1.46], "O73": [8.61, 9.6, 9.19], "O74": [5.5, 6.5, 3.01], "O75": [8.98, 7.48, 10.52], "O76": [10.68, 6.4, 4.44], "O77": [6.57, 1.85, 3.04], "O78": [4.28, 3.85, 0.23], "O79": [2.4, 4.37, 4.91], "O80": [1.57, 5.08, 10.73], "O81": [3.95, 5.31, 7.51], "O82": [3.97, 3.81, 2.96], "O83": [7.83, 7.12, 3.82], "O84": [8.25, 5.44, 5.61], "O85": [5.99, 8.08, 5.23], "O86": [9.84, 10.76, 3.3], "O87": [0.06, 11.17, 6.43], "O88": [6.11, -0.6, 1.78], "O89": [9.62, 6.34, 2.04], "O90": [6.39, 6.3, 7.3], "O91": [4.21, 6.37, 10.19], "O92": [3.28, 7.69, 8.19], "O93": [6.61, 7.43, 9.67], "O94": [6.91, 2.36, 0.45], "O95": [5.85, 0.65, 6.95], "O96": [9.22, 1.97, 2.02], "O97": [1.09, 7.4, 10.07], "O98": [8.2, 1.56, 5.74], "O99": [6.47, 4.42, 1.95], "O100": [8.0, 9.49, 6.66], "O101": [0.52, 9.84, 9.56], "O102": [8.29, 8.94, 2.13], "O103": [1.32, 5.94, 7.26], "O104": [1.69, 0.76, 4.18], "O105": [2.78, 10.13, 6.31], "O106": [4.37, 9.18, 3.05], "O107": [5.03, 2.86, 8.65], "P108": [5.25, 2.62, 1.64]}}, "gap_in_hse06_ev": 5.63, "gap_in_r2scan_ev": 4.49, "levels": [{"charges": "+1/0", "above_valence_edge_in_hse06_ev": 4.75, "below_conduction_edge_in_hse06_ev": 0.88, "above_valence_edge_in_r2scan_ev": 3.84}, {"charges": "0/−1", "above_valence_edge_in_hse06_ev": 2.71, "below_conduction_edge_in_hse06_ev": 2.93, "above_valence_edge_in_r2scan_ev": 1.98}, {"charges": "+1/−1", "above_valence_edge_in_hse06_ev": 3.73, "below_conduction_edge_in_hse06_ev": 1.9, "above_valence_edge_in_r2scan_ev": 2.91}], "vertical_levels": [{"from_charge": "0", "to_charge": "+1", "above_valence_edge_in_hse06_ev": 1.47, "below_conduction_edge_in_hse06_ev": 4.16}, {"from_charge": "0", "to_charge": "−1", "above_valence_edge_in_hse06_ev": 4.61, "below_conduction_edge_in_hse06_ev": 1.02}, {"from_charge": "−1", "to_charge": "0", "above_valence_edge_in_hse06_ev": 1.04, "below_conduction_edge_in_hse06_ev": 4.6}], "u_by_charge_in_hse06_ev": {"0": -2.04}, "states_in_hse06": [{"charge": "+1", "unpaired_electrons": 0, "lowest_of_the_charges_tried_at_fermi_levels": "below 3.73 eV", "formation_energy_in_r2scan_ev": 3.85, "correction_included_in_hse06_ev": -0.15, "bonds_of_the_added_P": "O at 1.51, O at 1.54, O at 1.54, O at 1.55 Å", "unpaired_electrons_tried_in_either_method": [0], "starts": {"HSE06": 1, "r²SCAN": 12}, "largest_force_ev_per_angstrom": 0.033, "relaxed_positions_of_atoms_that_moved_over_0.15_angstrom": {"Hf1": [3.0, 9.91, 3.98], "Hf3": [1.26, 4.03, 6.65], "Hf4": [3.74, 0.93, 6.72], "Hf5": [7.75, 8.77, 0.08], "Hf6": [0.4, 1.11, 2.52], "Hf7": [5.41, 5.72, 0.72], "Hf8": [6.46, 2.59, 9.68], "Hf10": [7.75, 5.74, 8.92], "Hf11": [4.83, 8.09, 9.52], "Hf13": [2.55, 4.1, 1.27], "Hf14": [4.77, 10.75, 0.53], "Hf15": [10.06, 8.13, 3.05], "Hf17": [3.29, 2.46, 9.73], "Hf24": [6.27, 8.29, 3.05], "Hf26": [2.85, 2.54, 4.3], "Hf28": [8.56, 3.69, 1.06], "Hf29": [0.27, 6.31, 0.52], "Hf33": [1.6, 9.31, 11.4], "O36": [3.5, 9.25, 10.55], "O38": [4.21, 0.64, 4.59], "O39": [8.56, 4.4, 2.98], "O40": [2.17, 2.23, 6.25], "O41": [9.58, 5.3, 9.82], "O42": [1.63, 5.56, 2.46], "O43": [7.5, 1.07, 9.04], "O44": [7.28, 3.83, 8.03], "O51": [10.3, 3.73, 5.09], "O54": [4.81, 1.22, 10.29], "O55": [5.5, 8.77, 7.73], "O57": [2.84, -0.48, 1.77], "O62": [6.97, 4.5, 10.69], "O63": [4.53, 1.81, 1.72], "O64": [6.22, 7.65, 0.99], "O65": [2.84, 0.8, 8.52], "O67": [6.03, 9.7, 10.15], "O72": [0.81, 8.19, 1.53], "O74": [5.62, 6.27, 2.9], "O75": [9.28, 7.68, 10.69], "O78": [4.27, 3.89, 0.0], "O79": [2.16, 4.49, 4.86], "O81": [3.77, 5.24, 7.38], "O82": [3.76, 3.85, 3.04], "O84": [8.15, 5.43, 5.73], "O89": [9.73, 6.44, 2.05], "O90": [6.23, 6.14, 7.43], "O93": [6.8, 7.24, 9.76], "O94": [6.84, 2.17, 0.7], "O98": [8.14, 1.54, 5.92], "O99": [6.11, 4.01, 2.05], "O103": [1.19, 6.03, 7.3], "O104": [1.77, 0.79, 3.91], "O106": [4.34, 8.63, 3.31], "O107": [4.88, 2.97, 8.44], "P108": [5.86, 2.5, 1.87]}}, {"charge": "0", "unpaired_electrons": 1, "carriers": "on or beside the defect", "formation_energy_in_r2scan_ev": 7.69, "bonds_of_the_added_P": "O at 1.56, O at 1.59, O at 1.60 Å", "atoms_with_most_spin": [{"atom": "P108", "spin": 0.5}, {"atom": "O99", "spin": 0.12, "from_the_added_atom_angstrom": 2.2, "bonds": "Hf at 2.10, Hf at 2.12, Hf at 2.13 Å"}], "other_minima": [{"uncorrected_energy_over_this_in_hse06_ev": 0.15, "unpaired_electrons": 1}], "unpaired_electrons_tried_in_either_method": [1], "starts": {"HSE06": 3, "r²SCAN": 19}, "largest_force_ev_per_angstrom": 0.009, "relaxed_positions_of_atoms_that_moved_over_0.15_angstrom": {"Hf1": [2.88, 9.96, 4.0], "Hf3": [1.29, 4.03, 6.71], "Hf5": [7.77, 8.79, 0.07], "Hf7": [5.52, 5.76, 0.77], "Hf8": [6.54, 2.64, 9.66], "Hf10": [7.75, 5.74, 8.91], "Hf11": [4.81, 8.08, 9.56], "Hf13": [2.59, 4.06, 1.28], "Hf14": [4.94, 10.77, 0.37], "Hf17": [3.33, 2.48, 9.72], "Hf26": [2.84, 2.52, 4.36], "Hf29": [0.25, 6.25, 0.53], "O36": [3.48, 9.27, 10.77], "O38": [4.13, 0.71, 4.6], "O42": [1.68, 5.51, 2.47], "O44": [7.32, 3.85, 7.95], "O45": [3.74, 5.83, 1.55], "O50": [8.87, 2.59, 10.43], "O54": [4.92, 1.23, 10.16], "O55": [5.46, 8.78, 7.75], "O57": [2.22, -0.41, 2.08], "O62": [6.94, 4.56, 10.52], "O63": [4.42, 1.56, 1.63], "O65": [2.86, 0.79, 8.57], "O67": [6.04, 9.71, 10.1], "O72": [0.75, 8.12, 1.54], "O75": [9.28, 7.68, 10.7], "O78": [4.35, 3.8, 0.08], "O79": [2.21, 4.47, 4.87], "O81": [3.82, 5.3, 7.39], "O90": [6.31, 6.19, 7.36], "O93": [6.78, 7.27, 9.73], "O94": [6.74, 2.27, 0.7], "O95": [5.74, 0.57, 6.88], "O99": [6.68, 4.48, 1.95], "O106": [4.35, 8.9, 3.25], "O107": [4.91, 3.04, 8.45], "P108": [5.61, 2.55, 1.81]}}, {"charge": "−1", "unpaired_electrons": 0, "carriers": "on or beside the defect", "lowest_of_the_charges_tried_at_fermi_levels": "above 3.73 eV", "formation_energy_in_r2scan_ev": 9.67, "correction_included_in_hse06_ev": 0.32, "bonds_of_the_added_P": "O at 1.59, O at 1.64, O at 1.64 Å", "unpaired_electrons_tried_in_either_method": [0, 2], "starts": {"HSE06": 2, "r²SCAN": 31}, "largest_force_ev_per_angstrom": 0.037, "relaxed_positions_of_atoms_that_moved_over_0.15_angstrom": {"Hf1": [2.9, 9.95, 4.03], "Hf3": [1.27, 4.04, 6.73], "Hf5": [7.74, 8.8, 0.06], "Hf7": [5.54, 5.72, 0.72], "Hf8": [6.49, 2.65, 9.62], "Hf10": [7.72, 5.76, 8.87], "Hf11": [4.79, 8.14, 9.58], "Hf13": [2.56, 4.07, 1.27], "Hf14": [4.94, 10.84, 0.41], "Hf17": [3.31, 2.5, 9.7], "Hf24": [6.23, 8.35, 3.03], "Hf25": [0.19, 4.64, 3.55], "Hf26": [2.81, 2.52, 4.37], "Hf28": [8.63, 3.64, 1.21], "Hf29": [0.23, 6.27, 0.54], "Hf34": [7.12, 5.2, 3.78], "O36": [3.47, 9.35, 10.78], "O38": [4.14, 0.7, 4.59], "O39": [8.82, 4.11, 3.25], "O40": [2.25, 2.27, 6.39], "O41": [9.53, 5.33, 9.84], "O44": [7.31, 3.84, 7.85], "O45": [3.74, 5.8, 1.54], "O49": [10.09, 3.84, 7.68], "O54": [4.94, 1.28, 10.18], "O55": [5.45, 8.81, 7.76], "O57": [2.24, -0.4, 2.1], "O62": [6.66, 4.62, 10.24], "O63": [4.51, 1.68, 1.62], "O65": [2.88, 0.77, 8.58], "O72": [0.74, 8.13, 1.55], "O74": [5.56, 6.35, 2.94], "O75": [9.27, 7.71, 10.7], "O78": [4.26, 3.87, -0.03], "O79": [2.17, 4.48, 4.9], "O82": [3.75, 3.79, 3.09], "O89": [9.78, 6.34, 2.13], "O93": [6.78, 7.33, 9.68], "O94": [6.81, 2.44, 0.68], "O95": [5.77, 0.56, 6.85], "O99": [7.27, 5.07, 1.66], "O106": [4.33, 8.85, 3.24], "O107": [4.88, 2.94, 8.33], "P108": [5.7, 2.7, 1.87]}}]}